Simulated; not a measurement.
{"formula": "Li3NiIn2O6", "space_group": "C2/m", "property": "refractive index and optical absorption", "method": {"name": "r²SCAN+U by independent particles, moved to HSE06's gap, without excitons, local fields, phonons or spin–orbit coupling", "program": "dft", "known_error": "We have no test on magnets, and in our tests on 54 other crystals with direct gaps over 1.2 eV, it missed the refractive index measured below the gap by 3% on average."}, "notes": ["Spin–orbit coupling, which is left out, may change the gap and this spectrum.", "HSE06 can hold up moments and open a false gap in a compound that is really a metal, as many with one d electron or a mixed valence are.", "The onsets share the error of HSE06's gap. In our tests on 44 magnetic insulators of 3d metals, HSE06 missed the measured gap, mostly an edge of absorption, by 0.7 eV on average, and was usually too wide.", "The remaining notes are on the crystal's structure and ground state.", "In our tests on oxides, the gap in r²SCAN with a U missed measured ones by 0.5 eV on average, and was about as often too wide as too narrow.", "r²SCAN+U can choose the wrong magnetic order, or give one to a crystal that really has none."], "caution": "Some of these results are doubtful; see the notes after them.", "values": {"refractive_index_at_long_wavelengths": 2.08, "electronic_permittivity": 4.34, "refractive_index_at_589_nm": 2.26, "refractive_index_at_589_nm_by_polarisation": {"at 42° from c": 2.19, "along b": 2.25, "at 24° from a": 2.33}, "birefringence_at_long_wavelengths": 0.171, "birefringence_at_589_nm": 0.139, "abbe_number": null, "onset_of_direct_absorption_at_1_per_μm_eV": 2.21, "onset_above_band_gap_eV": 0.24, "onset_of_direct_absorption_at_10_per_μm_eV": 3.18, "direct_absorption_at_589_nm_per_μm": 0, "efficiency_of_an_ideal_solar_cell_0.5_μm_thick_by_direct_absorption_percent": 9.9}, "structure": {"cell": {"a": 5.284, "b": 9.357, "c": 5.135, "beta": 108.2}, "sites": [["Li", "2a", 0, 0, 0], ["Li", "4g", 0, 0.3542, 0], ["Ni", "2d", 0, 0.5, 0.5], ["In", "4h", 0, 0.1703, 0.5], ["O", "4i", 0.272, 0, 0.7217], ["O", "8j", 0.234, 0.3441, 0.7407]], "relaxed_in": "r²SCAN+U (U = 2.4 eV on Ni)", "starting_structure": "a calculated one from the Alexandria database"}, "ground_state": {"method": "r²SCAN+U", "program": "dft", "energy_above_hull_meV_per_atom": 47, "magnetic_order": "antiferromagnetic"}, "notes_on_the_results": {"notes": ["Every transition is moved up by 1.44 eV, which makes the least direct gap 2.21 eV, as in HSE06. The band gap in HSE06 is 1.97 eV, and without phonons nothing is absorbed between the two.", "The transition across r²SCAN+U's least direct gap is forbidden or nearly so: its Kane energy 2|p|²/m is under 0.01 eV. No transition at that point up to 3.0 eV higher has a mean Kane energy of 1 eV.", "Some polarisation reaches 1 per μm at 2.21 eV, but from 2.56 to 2.96 eV none does, and only at 3.02 eV do they all. The first polarisation lies along b and the last at 17° from a, 90° apart. In between, the strongest absorption falls back to 0.00 per μm, at 2.70 eV.", "Up to 9 eV, the mean ε₂, smoothed by 0.1 eV, has 5 peaks, of which the lowest in energy and the most prominent are 0.69 at 2.4 eV, 3.3 at 3.4 eV, 2.7 at 5.1 eV and 2.9 at 7.3 eV.", "The mean index doesn't rise from 656 nm to 486, where it is 2.19 and 2.15, so it has no Abbe number.", "Sunlight (AM1.5G) offers 15.2 mA/cm² above the band gap of 1.97 eV, of which a film 500 nm thick on a mirror, with no reflection at its front, absorbs 6.5 by direct transitions. With only the radiative loss of a perfect absorber with that gap, a film's efficiency would be 9.9%. That is as uncertain as the absorption near the edge.", "The shift exceeds the gap that it corrects, so the strength of the absorption near the edge is uncertain. Where that absorption is strong, the index is uncertain too, even at long wavelengths. In a magnet one shift for all transitions is crude, and those within an ion's own shell, which colour many such crystals, are missing.", "A weaker band lies below the main absorption, and the onset at 1 per μm may be either's.", "The remaining notes are on the crystal's structure and ground state.", "Started from a learned potential's guess instead, DFT relaxes the crystal into another form, with space group C2/m and 10.19 Å³ per atom, which is 9 meV per atom lower, and which the energy above the hull doesn't count."]}, "run_times": {"this_property": ["HSE06 single point with band energies (24 atoms, 36 k-points, bands at 6 k-points, spin-polarised): 1.8 min on 16 vCPUs (Intel Xeon).", "r²SCAN+U single point with independent-particle optics (24 atoms, 144 k-points, 158 bands, k·p interpolation between the k-points, spin-polarised): 50 s on 16 vCPUs (AMD EPYC).", "r²SCAN+U single point with independent-particle optics (24 atoms, 144 k-points, 1 k-point for the optics, 40 empty bands, spin-polarised): 31 s on 16 vCPUs (Intel Xeon).", "Together these used 50 vCPU-minutes."]}}